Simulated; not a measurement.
{"formula": "Sc2Ga", "space_group": "P6_3/mmc", "property": "plasma frequency and Fermi velocity", "method": {"name": "r²SCAN", "program": "The DFT code and BoltzTraP2 26.3.1", "known_error": "In our tests on 28 metals, its plasma frequencies missed the measured ones by 13% in the median and were mostly too high, most of all in the magnets Fe and FeSn, at 1.7 and 2.6 times the measured."}, "notes": ["BoltzTraP2 interpolated the bands from 1956 irreducible k-points. The sums over the Fermi surface are at 300 K, without spin–orbit coupling. The plasma frequency is Drude's, unscreened. All electrons are taken to have one mean free path λ, which isn't calculated. Correlations that make electrons heavier are left out.", "These are the figures of the magnetic order that is given, and can change much with that order."], "caution": "The crystal's structure or ground state is in some doubt; see the notes after the results.", "structure": {"cell": {"a": 4.799, "c": 6.116}, "sites": [["Sc", "2a", 0, 0, 0], ["Sc", "2c", "1/3", "2/3", 0.25], ["Ga", "2d", "1/3", "2/3", 0.75]], "relaxed_in": "r²SCAN", "starting_structure": "a calculated one from the Open Quantum Materials Database"}, "values": {"plasma_frequency_eV": 2.82, "rms_fermi_velocity_1e5_m_per_s": 2.74, "resistivity_times_mean_free_path_1e-16_ohm_m2": 18.6, "lowest_plasma_frequency_eV": 2.5, "highest_plasma_frequency_eV": 3.37, "resistivity_times_mean_free_path_along_best_axis_1e-16_ohm_m2": 13.6, "resistivity_times_mean_free_path_along_worst_axis_1e-16_ohm_m2": 22.9, "spin_polarisation_of_current_percent": 49}, "ground_state": {"method": "r²SCAN", "program": "dft", "energy_above_hull_meV_per_atom": 0, "magnetic_order": "ferromagnetic", "kind_of_order_is_decided_in_this_method": false}, "notes_on_the_results": {"notes": ["The plasma frequency is 2.50 eV in the ab plane and 3.37 along c, with a root mean square of 2.82.", "The resistivity times λ is 22.9 × 10⁻¹⁶ Ω m² in the ab plane and 13.6 along c, with a harmonic mean of 18.6.", "The mean plasma frequency is 2.44 eV for the majority spin and 1.42 eV for the minority spin, which add in squares. In these sums the two spins have 0.74 and 0.09 states per eV and atom, with root-mean-square velocities of 2.51 and 4.26 × 10⁵ m/s. With one relaxation time, the current's spin polarisation is 49%, in favour of the majority spin.", "The remaining notes are on the crystal's structure and ground state.", "The crystal's relaxation began in space group Pnma with 12 atoms in the primitive cell, and ended within 0.03 Å of the higher symmetry of space group P6_3/mmc.", "The magnetic order is undecided, since the lowest states are too close to rank with confidence. DFT often gives a metal weak moments that the real one lacks, so this one's may not be real."]}, "run_times": {"this_property": ["r²SCAN single point with band energies, 8 runs (6 atoms, 756 k-points, spin-polarised): from 7 s (bands at 285 k-points) to 24 s (bands at 978 k-points) on 16 vCPUs (AMD EPYC), summing to 2.1 min.", "BoltzTraP2, band interpolation and Boltzmann transport, 4 runs (6 atoms, 8 bands): from 5 s (117 irreducible k-points) to 29 s (1,956 irreducible k-points) on 4 vCPUs (AMD EPYC), summing to 50 s.", "Together these used 37 vCPU-minutes."]}}